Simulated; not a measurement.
{"material": "amorphous Hf₀.₉Si₀.₁O₂ on InAs", "family": "amorphous insulators on silicon, germanium and other cubic channels", "design": {"channel": "InAs", "host": "Hf", "guest": "Si", "share": 0.1, "nitrogen": 0}, "what": "one periodic stack of amorphous Hf₀.₉Si₀.₁O₂ and InAs(001), with two interfaces", "formula": "Hf45In48As40O112Si5", "method": "A stack is periodic, with two abrupt interfaces on InAs(001), and has no native oxide, interlayer, hydrogen or fixed charge. Both of the channel's faces end in In. The insulator has just enough extra anions to take the electrons of the faces' cut bonds. The insulator was melted and quenched between the faces by the learned potential PET-MAD, with every mass set to 25 u, under restraints that keep the channel whole, its back bonds free of anions, the anions apart and the film unpolarised. Then r²SCAN relaxed it for up to about eight steps at one k-point, with the channel's inner planes held, and lined up the two sides by the potentials at their atoms. The insulator's edges are medians over 6 cells of the glass alone, which PET-MAD quenched and r²SCAN relaxed. They are from PBE0 with 1/ε∞ of exact exchange, in one snapshot of PET-MAD's zero-point and 300 K vibrations. The channel's edges are HSE06's at r²SCAN's lattice, with the valence edge raised as spin–orbit coupling raises r²SCAN's. The code is our DFT code, but for the channel's lattice and spin–orbit shift and the glass's ε∞, which are VASP's.", "check_against_measurements": {"summary": "This method failed its check, against internal photoemission from one group on 12 channels and photoemission from seven groups on silicon. Between channels, a change in the insulator's conduction edge over the channel's valence edge was 0.68 eV off (root mean square), where 0.5 was allowed and predicting no change gives 0.70. A change of insulator was 0.69 eV off for electrons, against 0.64, and 0.87 for holes, against 0.92. Without silica, both were about twice as far off as predicting no change. Against internal photoemission, the conduction edges of insulators other than silica lay 0.5 eV too low on silicon, on average, and 0.5 eV too high on germanium. Barriers for holes were 0.7 eV too high on average, and Al₂O₃'s and HfO₂'s on silicon 0.9 to 2.3 eV too high. Nine of the alloy channels weren't compared, SiGe among them. The channel's gap, which the barrier for electrons subtracts, is unchecked, as are the density, the permittivity and the bonds.", "properties": {}}, "caveats": ["The potential feels no long-range field, and it sets where the ions near the interface end up, and so the interface's dipole. Melting eight pairs again in r²SCAN moved their mean barriers by up to 0.7 eV, and the standard errors leave that out.", "A stack has a gap if r²SCAN gives it over 0.3 eV at its one k-point. The others are averaged in, and the mean is unsound if they are the majority.", "By our own rule, a cell is partly crystallised if its cations' strongest Bragg peak is over half a perfect crystal's. Glassy ones have 0.15 to 0.4 of it, and some lie between.", "The hybrid's gaps of these glasses can miss those of real films by about 2 eV either way. Silica's is 9.9 eV against a measured 8.9 (Afanas'ev and Stesmans, 2000)."], "this_stack": {"electron_barrier_ev": 3.458, "hole_barrier_ev": 2.785, "r2scan_gap_at_one_k_point_ev": 1.151}, "mean_of_all_stacks": {"electron_barrier_ev": 3.641, "hole_barrier_ev": 2.602, "percent_with_a_gap": 100.0}, "partly_crystallised": false, "strongest_bragg_peak_of_the_cations": 0.17, "mean_atom_of_the_channel_faces": {"bonds_to_insulator_anions": 2.438, "bonds_to_insulator_cations": 0.125, "bonds_along_the_face": 0.0, "share_with_under_four_bonds": 0.0}, "largest_force_left_ev_angstrom": 0.095, "quench_ps": 13.8, "structure_from_learned_potential": {"lattice_angstrom": [[12.219, 0.0, 0.0], [0.0, 12.219, 0.0], [0.0, 0.0, 32.143]], "sites_fractional": [["In", 0.0138, 0.957, 0.48], ["In", 0.1969, 0.2167, 0.4755], ["In", 0.9751, 0.5055, 0.4898], ["In", 0.2304, 0.7183, 0.4887], ["In", 0.4887, 0.0306, 0.48], ["In", 0.7778, 0.2713, 0.4686], ["In", 0.5465, 0.539, 0.476], ["In", 0.7716, 0.7622, 0.4649], ["As", 0.1046, 0.3802, 0.4341], ["As", 0.3631, 0.1377, 0.4288], ["As", 0.1428, 0.8558, 0.4288], ["As", 0.378, 0.6252, 0.4339], ["As", 0.6324, 0.3843, 0.4266], ["As", 0.8885, 0.1112, 0.4334], ["As", 0.627, 0.8959, 0.4312], ["As", 0.885, 0.6175, 0.4248], ["In", 0.9986, 0.2497, 0.3817], ["In", 0.2526, 0.998, 0.3807], ["In", 0.0051, 0.7502, 0.3795], ["In", 0.2488, 0.4962, 0.3842], ["In", 0.5006, 0.2545, 0.3805], ["In", 0.7547, 0.0049, 0.3808], ["In", 0.5009, 0.7565, 0.3838], ["In", 0.7541, 0.5043, 0.3774], ["As", 0.125, 0.125, 0.3326], ["As", 0.375, 0.375, 0.3326], ["As", 0.125, 0.625, 0.3326], ["As", 0.375, 0.875, 0.3326], ["As", 0.625, 0.125, 0.3326], ["As", 0.875, 0.375, 0.3326], ["As", 0.625, 0.625, 0.3326], ["As", 0.875, 0.875, 0.3326], ["In", 0.0, 0.0, 0.2851], ["In", 0.25, 0.25, 0.2851], ["In", 0.0, 0.5, 0.2851], ["In", 0.25, 0.75, 0.2851], ["In", 0.5, 0.0, 0.2851], ["In", 0.75, 0.25, 0.2851], ["In", 0.5, 0.5, 0.2851], ["In", 0.75, 0.75, 0.2851], ["As", 0.125, 0.375, 0.2376], ["As", 0.375, 0.125, 0.2376], ["As", 0.125, 0.875, 0.2376], ["As", 0.375, 0.625, 0.2376], ["As", 0.625, 0.375, 0.2376], ["As", 0.875, 0.125, 0.2376], ["As", 0.625, 0.875, 0.2376], ["As", 0.875, 0.625, 0.2376], ["In", 0.0, 0.25, 0.1901], ["In", 0.25, 0.0, 0.1901], ["In", 0.0, 0.75, 0.1901], ["In", 0.25, 0.5, 0.1901], ["In", 0.5, 0.25, 0.1901], ["In", 0.75, 0.0, 0.1901], ["In", 0.5, 0.75, 0.1901], ["In", 0.75, 0.5, 0.1901], ["As", 0.125, 0.125, 0.1425], ["As", 0.375, 0.375, 0.1425], ["As", 0.125, 0.625, 0.1425], ["As", 0.375, 0.875, 0.1425], ["As", 0.625, 0.125, 0.1425], ["As", 0.875, 0.375, 0.1425], ["As", 0.625, 0.625, 0.1425], ["As", 0.875, 0.875, 0.1425], ["In", 0.0042, 0.999, 0.095], ["In", 0.2559, 0.2486, 0.0929], ["In", 0.0036, 0.4996, 0.0945], ["In", 0.2521, 0.7525, 0.0938], ["In", 0.496, 0.0005, 0.0927], ["In", 0.7517, 0.2496, 0.0986], ["In", 0.489, 0.5106, 0.0963], ["In", 0.7471, 0.7534, 0.0955], ["As", 0.1451, 0.3932, 0.0437], ["As", 0.3831, 0.1302, 0.0418], ["As", 0.1369, 0.8848, 0.0475], ["As", 0.391, 0.6443, 0.0418], ["As", 0.621, 0.3778, 0.0573], ["As", 0.8858, 0.1409, 0.0522], ["As", 0.6371, 0.8869, 0.0432], ["As", 0.8803, 0.6338, 0.0502], ["In", 0.0194, 0.2589, 0.0038], ["In", 0.2362, 0.0251, 0.9913], ["In", 0.9916, 0.7778, 0.0024], ["In", 0.2496, 0.5439, 0.9937], ["In", 0.5497, 0.2409, 0.0016], ["In", 0.7786, 0.0175, 0.0004], ["In", 0.5436, 0.7472, 0.9908], ["In", 0.7403, 0.5054, 0.013], ["O", 0.0215, 0.587, 0.7514], ["O", 0.5223, 0.3764, 0.7942], ["O", 0.4975, 0.1622, 0.7144], ["Hf", 0.1671, 0.5633, 0.6198], ["O", 0.4431, 0.8429, 0.6319], ["Hf", 0.1446, 0.0105, 0.5647], ["O", 0.7711, 0.4836, 0.6866], ["O", 0.2354, 0.3109, 0.5248], ["O", 0.5014, 0.1473, 0.9483], ["Hf", 0.7951, 0.6076, 0.919], ["Hf", 0.5446, 0.2122, 0.7683], ["O", 0.4888, 0.1063, 0.6366], ["O", 0.5211, 0.9015, 0.882], ["Hf", 0.0842, 0.8372, 0.6589], ["O", 0.337, 0.7011, 0.539], ["Hf", 0.9188, 0.5607, 0.7019], ["O", 0.7104, 0.2152, 0.9787], ["O", 0.9583, 0.3222, 0.9486], ["O", 0.1375, 0.9916, 0.646], ["O", 0.9064, 0.8267, 0.5011], ["O", 0.8801, 0.3615, 0.5124], ["O", 0.8791, 0.0557, 0.8122], ["O", 0.4734, 0.1552, 0.5322], ["O", 0.6593, 0.5358, 0.8903], ["O", 0.7188, 0.6322, 0.6234], ["O", 0.7777, 0.4465, 0.9535], ["O", 0.0909, 0.6353, 0.5137], ["O", 0.4233, 0.6848, 0.6881], ["O", 0.4864, 0.462, 0.5338], ["Hf", 0.4213, 0.583, 0.5737], ["Hf", 0.6072, 0.0127, 0.837], ["O", 0.3019, 0.5058, 0.8369], ["O", 0.1044, 0.8625, 0.5367], ["Si", 0.356, 0.7583, 0.6527], ["O", 0.375, 0.3931, 0.7203], ["Hf", 0.0393, 0.7455, 0.7723], ["Hf", 0.2121, 0.3648, 0.7041], ["O", 0.2454, 0.4998, 0.6697], ["O", 0.8801, 0.2833, 0.8761], ["O", 0.2229, 0.1946, 0.724], ["O", 0.2972, 0.9866, 0.8711], ["O", 0.9666, 0.178, 0.652], ["Hf", 0.0119, 0.4061, 0.7739], ["O", 0.7409, 0.3502, 0.8061], ["O", 0.6294, 0.3066, 0.6053], ["Hf", 0.8645, 0.0555, 0.618], ["O", 0.9162, 0.6942, 0.9503], ["O", 0.8657, 0.1152, 0.9366], ["O", 0.1413, 0.9174, 0.9451], ["O", 0.14, 0.4917, 0.9136], ["O", 0.8835, 0.7537, 0.801], ["O", 0.1907, 0.3981, 0.7665], ["O", 0.5283, 0.9709, 0.5777], ["Hf", 0.593, 0.9662, 0.6351], ["O", 0.484, 0.4328, 0.8785], ["Si", 0.4243, 0.9394, 0.7601], ["Hf", 0.0139, 0.0203, 0.9377], ["O", 0.1235, 0.749, 0.8877], ["Hf", 0.736, 0.6348, 0.5583], ["Hf", 0.2389, 0.3182, 0.583], ["O", 0.2829, 0.4851, 0.5835], ["O", 0.0582, 0.8079, 0.718], ["O", 0.8889, 0.5997, 0.5355], ["O", 0.6547, 0.8272, 0.6688], ["Hf", 0.454, 0.514, 0.6867], ["O", 0.3186, 0.6647, 0.6188], ["O", 0.0402, 0.0692, 0.73], ["O", 0.5735, 0.3919, 0.6768], ["O", 0.9604, 0.2435, 0.7921], ["Hf", 0.8119, 0.2123, 0.8259], ["O", 0.7419, 0.9385, 0.6102], ["Hf", 0.6322, 0.4342, 0.8402], ["Hf", 0.8822, 0.8975, 0.8335], ["O", 0.5401, 0.7011, 0.5673], ["O", 0.783, 0.7138, 0.8741], ["O", 0.0768, 0.0832, 0.8832], ["O", 0.6661, 0.3049, 0.8848], ["O", 0.287, 0.1096, 0.9331], ["O", 0.3622, 0.8915, 0.9454], ["Hf", 0.7948, 0.2904, 0.9345], ["O", 0.3873, 0.5757, 0.7677], ["O", 0.509, 0.7059, 0.9258], ["Si", 0.4908, 0.7701, 0.8812], ["O", 0.8655, 0.7033, 0.6876], ["O", 0.391, 0.8287, 0.7855], ["O", 0.1254, 0.079, 0.5076], ["Hf", 0.6983, 0.4429, 0.7423], ["O", 0.1275, 0.6552, 0.9761], ["Si", 0.2807, 0.1448, 0.7661], ["Hf", 0.5269, 0.5219, 0.9302], ["O", 0.7344, 0.0872, 0.873], ["O", 0.0891, 0.1181, 0.9791], ["O", 0.507, 0.0188, 0.7872], ["Hf", 0.3991, 0.0953, 0.5841], ["Hf", 0.4336, 0.8357, 0.5598], ["O", 0.644, 0.6077, 0.9722], ["Hf", 0.243, 0.8552, 0.9017], ["Hf", 0.5893, 0.2187, 0.6689], ["Hf", 0.2216, 0.1466, 0.876], ["O", 0.0795, 0.7146, 0.6106], ["O", 0.6571, 0.7635, 0.7616], ["O", 0.5294, 0.3699, 0.9548], ["O", 0.3533, 0.5113, 0.9391], ["Hf", 0.0325, 0.0804, 0.789], ["O", 0.6722, 0.6443, 0.4996], ["O", 0.506, 0.5278, 0.626], ["O", 0.0947, 0.4096, 0.5972], ["O", 0.1912, 0.1335, 0.8057], ["O", 0.4016, 0.2774, 0.593], ["O", 0.3083, 0.9536, 0.5728], ["O", 0.6953, 0.0985, 0.6583], ["Hf", 0.1069, 0.124, 0.6779], ["O", 0.8215, 0.1705, 0.579], ["O", 0.3188, 0.0213, 0.7543], ["O", 0.9912, 0.0241, 0.5823], ["O", 0.6639, 0.145, 0.8039], ["O", 0.8622, 0.4567, 0.7526], ["O", 0.7167, 0.8906, 0.8278], ["O", 0.8476, 0.3783, 0.6203], ["O", 0.0313, 0.9134, 0.8037], ["Hf", 0.5693, 0.753, 0.7129], ["O", 0.704, 0.972, 0.9439], ["Hf", 0.3556, 0.4228, 0.7839], ["O", 0.3723, 0.2308, 0.7839], ["Hf", 0.5303, 0.3086, 0.5539], ["O", 0.927, 0.9305, 0.9821], ["Hf", 0.0561, 0.6352, 0.9209], ["O", 0.9265, 0.8989, 0.6489], ["O", 0.1568, 0.3028, 0.8821], ["Hf", 0.5111, 0.2642, 0.9025], ["O", 0.0176, 0.5249, 0.6544], ["O", 0.2438, 0.804, 0.6707], ["O", 0.705, 0.4765, 0.5686], ["O", 0.9302, 0.5321, 0.8991], ["O", 0.5838, 0.573, 0.7182], ["O", 0.0386, 0.3678, 0.7074], ["O", 0.2334, 0.1456, 0.5859], ["O", 0.1833, 0.7143, 0.7979], ["O", 0.6636, 0.2823, 0.7321], ["O", 0.1659, 0.2736, 0.6521], ["Hf", 0.8014, 0.789, 0.6399], ["Hf", 0.9908, 0.7401, 0.5476], ["O", 0.8448, 0.7565, 0.5807], ["O", 0.6826, 0.551, 0.7992], ["O", 0.4851, 0.8962, 0.7188], ["Hf", 0.3346, 0.6896, 0.8077], ["Hf", 0.7907, 0.3209, 0.5639], ["Si", 0.7891, 0.0243, 0.9119], ["Hf", 0.7063, 0.7108, 0.8163], ["Hf", 0.4266, 0.0238, 0.9165], ["Hf", 0.2846, 0.4265, 0.8894], ["O", 0.3533, 0.2738, 0.8828], ["O", 0.8883, 0.9414, 0.8947], ["O", 0.6689, 0.2764, 0.5218], ["O", 0.0244, 0.4434, 0.8317], ["Hf", 0.9983, 0.3533, 0.6433], ["O", 0.551, 0.7107, 0.8428], ["O", 0.4373, 0.8871, 0.5032], ["O", 0.3583, 0.75, 0.8706], ["Hf", 0.6765, 0.4723, 0.6331], ["Hf", 0.0132, 0.3837, 0.8885], ["O", 0.5037, 0.1153, 0.8699]]}, "structure_after_r2scan": {"lattice_angstrom": [[12.219, 0.0, 0.0], [0.0, 12.219, 0.0], [0.0, 0.0, 32.143]], "sites_fractional": [["In", 0.9954, 0.96, 0.4816], ["In", 0.1934, 0.2022, 0.4742], ["In", 0.966, 0.4955, 0.4911], ["In", 0.2102, 0.7267, 0.4946], ["In", 0.4897, 0.0215, 0.4784], ["In", 0.7679, 0.2715, 0.4679], ["In", 0.5334, 0.5378, 0.4757], ["In", 0.768, 0.7521, 0.4641], ["As", 0.1036, 0.3738, 0.4354], ["As", 0.3617, 0.1291, 0.4279], ["As", 0.1315, 0.8586, 0.4303], ["As", 0.3668, 0.632, 0.4361], ["As", 0.6242, 0.385, 0.426], ["As", 0.8811, 0.1129, 0.4335], ["As", 0.6275, 0.8908, 0.4307], ["As", 0.8858, 0.6112, 0.4244], ["In", 0.9976, 0.2486, 0.3822], ["In", 0.2465, 0.9922, 0.3812], ["In", 0.0031, 0.7488, 0.3801], ["In", 0.2484, 0.496, 0.3861], ["In", 0.4972, 0.2509, 0.3808], ["In", 0.7529, 0.0026, 0.3806], ["In", 0.4968, 0.7527, 0.3849], ["In", 0.7514, 0.502, 0.3778], ["As", 0.125, 0.125, 0.3326], ["As", 0.375, 0.375, 0.3326], ["As", 0.125, 0.625, 0.3326], ["As", 0.375, 0.875, 0.3326], ["As", 0.625, 0.125, 0.3326], ["As", 0.875, 0.375, 0.3326], ["As", 0.625, 0.625, 0.3326], ["As", 0.875, 0.875, 0.3326], ["In", 0.0, 0.0, 0.2851], ["In", 0.25, 0.25, 0.2851], ["In", 0.0, 0.5, 0.2851], ["In", 0.25, 0.75, 0.2851], ["In", 0.5, 0.0, 0.2851], ["In", 0.75, 0.25, 0.2851], ["In", 0.5, 0.5, 0.2851], ["In", 0.75, 0.75, 0.2851], ["As", 0.125, 0.375, 0.2376], ["As", 0.375, 0.125, 0.2376], ["As", 0.125, 0.875, 0.2376], ["As", 0.375, 0.625, 0.2376], ["As", 0.625, 0.375, 0.2376], ["As", 0.875, 0.125, 0.2376], ["As", 0.625, 0.875, 0.2376], ["As", 0.875, 0.625, 0.2376], ["In", 0.0, 0.25, 0.1901], ["In", 0.25, 0.0, 0.1901], ["In", 0.0, 0.75, 0.1901], ["In", 0.25, 0.5, 0.1901], ["In", 0.5, 0.25, 0.1901], ["In", 0.75, 0.0, 0.1901], ["In", 0.5, 0.75, 0.1901], ["In", 0.75, 0.5, 0.1901], ["As", 0.125, 0.125, 0.1425], ["As", 0.375, 0.375, 0.1425], ["As", 0.125, 0.625, 0.1425], ["As", 0.375, 0.875, 0.1425], ["As", 0.625, 0.125, 0.1425], ["As", 0.875, 0.375, 0.1425], ["As", 0.625, 0.625, 0.1425], ["As", 0.875, 0.875, 0.1425], ["In", 0.0035, 0.9985, 0.0939], ["In", 0.2547, 0.2481, 0.0921], ["In", 0.0028, 0.4987, 0.0936], ["In", 0.2517, 0.7528, 0.0927], ["In", 0.4953, 0.9987, 0.0918], ["In", 0.7525, 0.2486, 0.0976], ["In", 0.4916, 0.5072, 0.0952], ["In", 0.7469, 0.7521, 0.094], ["As", 0.1378, 0.3857, 0.0414], ["As", 0.3735, 0.1215, 0.0406], ["As", 0.1281, 0.8761, 0.0448], ["As", 0.386, 0.6367, 0.0402], ["As", 0.6151, 0.3675, 0.055], ["As", 0.8772, 0.1317, 0.0496], ["As", 0.6286, 0.8785, 0.0404], ["As", 0.8736, 0.6254, 0.0477], ["In", 0.0091, 0.2491, 0.0017], ["In", 0.2238, 0.0142, 0.9889], ["In", 0.9807, 0.7684, 0.9986], ["In", 0.2422, 0.5359, 0.9922], ["In", 0.5382, 0.2264, 0.0001], ["In", 0.762, 0.0126, 0.9963], ["In", 0.5345, 0.7343, 0.9877], ["In", 0.7334, 0.4938, 0.0103], ["O", 0.0013, 0.5639, 0.747], ["O", 0.5006, 0.3563, 0.7953], ["O", 0.4704, 0.1438, 0.7165], ["Hf", 0.1552, 0.5428, 0.6187], ["O", 0.4297, 0.8203, 0.6275], ["Hf", 0.143, 0.9886, 0.5632], ["O", 0.7461, 0.4664, 0.6834], ["O", 0.2353, 0.2946, 0.5234], ["O", 0.4846, 0.1291, 0.9467], ["Hf", 0.7829, 0.5924, 0.9172], ["Hf", 0.5262, 0.1968, 0.7687], ["O", 0.4607, 0.0879, 0.6376], ["O", 0.5046, 0.8813, 0.8785], ["Hf", 0.0707, 0.8159, 0.6557], ["O", 0.3317, 0.6947, 0.5395], ["Hf", 0.8992, 0.5386, 0.6973], ["O", 0.6965, 0.192, 0.9757], ["O", 0.9454, 0.3033, 0.945], ["O", 0.1222, 0.9721, 0.6348], ["O", 0.9005, 0.8208, 0.5005], ["O", 0.8676, 0.3545, 0.5129], ["O", 0.8626, 0.0338, 0.8069], ["O", 0.4671, 0.1421, 0.5298], ["O", 0.6479, 0.5167, 0.8881], ["O", 0.6997, 0.6244, 0.6229], ["O", 0.7646, 0.4272, 0.9512], ["O", 0.078, 0.6229, 0.5148], ["O", 0.4032, 0.6715, 0.687], ["O", 0.4742, 0.4531, 0.5324], ["Hf", 0.4063, 0.5714, 0.573], ["Hf", 0.5922, 0.9916, 0.8347], ["O", 0.288, 0.4896, 0.8346], ["O", 0.1111, 0.8367, 0.5352], ["Si", 0.3398, 0.7437, 0.6505], ["O", 0.3587, 0.3673, 0.7204], ["Hf", 0.0203, 0.7216, 0.7683], ["Hf", 0.199, 0.3397, 0.7027], ["O", 0.2358, 0.4767, 0.6684], ["O", 0.8636, 0.2664, 0.8723], ["O", 0.2114, 0.1702, 0.7207], ["O", 0.2824, 0.9692, 0.8679], ["O", 0.9657, 0.1515, 0.6428], ["Hf", 0.9943, 0.3825, 0.7701], ["O", 0.7202, 0.3279, 0.8028], ["O", 0.6184, 0.2986, 0.6016], ["Hf", 0.8671, 0.0317, 0.609], ["O", 0.905, 0.6799, 0.9472], ["O", 0.851, 0.0987, 0.9329], ["O", 0.124, 0.8998, 0.942], ["O", 0.126, 0.4752, 0.9095], ["O", 0.8656, 0.7326, 0.7972], ["O", 0.1718, 0.3733, 0.7646], ["O", 0.523, 0.9611, 0.5785], ["Hf", 0.58, 0.9567, 0.6378], ["O", 0.4694, 0.4175, 0.8775], ["Si", 0.4078, 0.9162, 0.7577], ["Hf", 0.0011, 0.0075, 0.9362], ["O", 0.1084, 0.731, 0.8835], ["Hf", 0.7176, 0.6262, 0.5577], ["Hf", 0.2325, 0.301, 0.5816], ["O", 0.2733, 0.4691, 0.5815], ["O", 0.0441, 0.7823, 0.7142], ["O", 0.8755, 0.595, 0.5335], ["O", 0.6401, 0.8139, 0.6686], ["Hf", 0.4277, 0.4989, 0.6884], ["O", 0.2964, 0.6477, 0.6183], ["O", 0.027, 0.0458, 0.7219], ["O", 0.5368, 0.3759, 0.6711], ["O", 0.941, 0.2204, 0.7862], ["Hf", 0.7962, 0.1905, 0.8224], ["O", 0.7309, 0.9314, 0.6123], ["Hf", 0.6162, 0.4147, 0.8393], ["Hf", 0.8673, 0.8773, 0.8298], ["O", 0.5382, 0.6831, 0.5628], ["O", 0.7701, 0.6958, 0.8715], ["O", 0.0625, 0.07, 0.8818], ["O", 0.6502, 0.2857, 0.8829], ["O", 0.2721, 0.0912, 0.93], ["O", 0.3472, 0.8723, 0.9417], ["Hf", 0.7814, 0.2715, 0.9314], ["O", 0.3646, 0.5506, 0.7623], ["O", 0.4927, 0.6869, 0.9227], ["Si", 0.4732, 0.75, 0.8779], ["O", 0.8528, 0.6843, 0.6845], ["O", 0.3759, 0.7994, 0.7793], ["O", 0.1231, 0.0649, 0.5069], ["Hf", 0.6818, 0.4273, 0.7418], ["O", 0.1206, 0.6441, 0.972], ["Si", 0.2637, 0.1207, 0.7641], ["Hf", 0.5155, 0.5052, 0.9287], ["O", 0.7231, 0.069, 0.8687], ["O", 0.0773, 0.1071, 0.9763], ["O", 0.4886, 0.9902, 0.787], ["Hf", 0.3914, 0.0806, 0.5817], ["Hf", 0.4376, 0.8234, 0.5574], ["O", 0.6373, 0.5958, 0.9685], ["Hf", 0.2269, 0.8385, 0.899], ["Hf", 0.5542, 0.2044, 0.6702], ["Hf", 0.2062, 0.1299, 0.8728], ["O", 0.0635, 0.6957, 0.6099], ["O", 0.6387, 0.7448, 0.7599], ["O", 0.5176, 0.353, 0.9532], ["O", 0.3401, 0.4948, 0.9376], ["Hf", 0.0134, 0.0575, 0.7814], ["O", 0.6663, 0.6356, 0.4965], ["O", 0.4862, 0.5271, 0.6262], ["O", 0.0867, 0.3905, 0.5942], ["O", 0.1681, 0.11, 0.8012], ["O", 0.394, 0.2618, 0.5913], ["O", 0.3062, 0.9394, 0.5658], ["O", 0.6618, 0.0877, 0.662], ["Hf", 0.102, 0.1002, 0.6715], ["O", 0.8101, 0.1519, 0.5748], ["O", 0.301, 0.9966, 0.753], ["O", 0.9743, 0.9867, 0.5675], ["O", 0.6485, 0.1213, 0.7995], ["O", 0.8451, 0.4324, 0.7478], ["O", 0.7022, 0.8702, 0.8252], ["O", 0.8453, 0.3556, 0.6183], ["O", 0.0132, 0.8923, 0.7972], ["Hf", 0.5517, 0.7364, 0.7112], ["O", 0.6909, 0.9542, 0.9394], ["Hf", 0.3353, 0.3993, 0.783], ["O", 0.3514, 0.2071, 0.784], ["Hf", 0.5189, 0.2979, 0.5508], ["O", 0.9111, 0.9198, 0.9797], ["Hf", 0.0438, 0.6191, 0.9184], ["O", 0.9182, 0.8822, 0.6445], ["O", 0.1438, 0.288, 0.8773], ["Hf", 0.4955, 0.2453, 0.9016], ["O", 0.007, 0.5034, 0.6525], ["O", 0.2317, 0.8004, 0.6675], ["O", 0.6953, 0.4679, 0.5691], ["O", 0.917, 0.5153, 0.8967], ["O", 0.5649, 0.5549, 0.7163], ["O", 0.0259, 0.3404, 0.7039], ["O", 0.2248, 0.1279, 0.5835], ["O", 0.1649, 0.6907, 0.7937], ["O", 0.6329, 0.2721, 0.7294], ["O", 0.1604, 0.2523, 0.6489], ["Hf", 0.7851, 0.7762, 0.6391], ["Hf", 0.9756, 0.7295, 0.5475], ["O", 0.8265, 0.7478, 0.5791], ["O", 0.6674, 0.5304, 0.7969], ["O", 0.4701, 0.8822, 0.7152], ["Hf", 0.3151, 0.6648, 0.8042], ["Hf", 0.7763, 0.3062, 0.5647], ["Si", 0.7774, 0.0056, 0.9079], ["Hf", 0.6908, 0.6911, 0.8143], ["Hf", 0.413, 0.0051, 0.9139], ["Hf", 0.2717, 0.4104, 0.8878], ["O", 0.3394, 0.2575, 0.8811], ["O", 0.8774, 0.925, 0.8907], ["O", 0.657, 0.2681, 0.5192], ["O", 0.0011, 0.4207, 0.8275], ["Hf", 0.9916, 0.3307, 0.6399], ["O", 0.5358, 0.6894, 0.8403], ["O", 0.4469, 0.8742, 0.5008], ["O", 0.3413, 0.7321, 0.8664], ["Hf", 0.6463, 0.4656, 0.6319], ["Hf", 0.9986, 0.3668, 0.8853], ["O", 0.4911, 0.0978, 0.8678]]}, "definitions": "The barrier for holes is the channel's valence edge less the insulator's, and that for electrons is the insulator's conduction edge less the channel's. By our own rule, the glass's valence edge passes over one filled level for every 20 anions, which in oxides usually puts it 0.2 to 0.7 eV under the highest, and with nitrogen can put it further. Its conduction edge passes over up to as many empty levels that are spread over fewer than ten atoms.", "run_times": ["r²SCAN and HSE06 on the channel's crystal in our DFT code (8 atoms): 52 s on 16 vCPUs (AMD EPYC).", "melt, quench and vibrations of the glass with PET-MAD, 6 runs (99 atoms): 1,576 to 2,757 s each on 4 vCPUs (AMD EPYC).", "r²SCAN relaxation of the glass in our DFT code, 6 runs (99 atoms): 158 to 299 s each on 16 vCPUs (AMD EPYC, Intel Xeon).", "levels of the glass in our DFT code, once with HSE06 and twice with dielectric-dependent PBE0, 6 runs (99 atoms): 419 to 753 s each on 16 vCPUs (AMD EPYC, Intel Xeon).", "melt and quench of the insulator on the channel with PET-MAD, 10 runs (250 atoms): 681 to 1,716 s each on 16 vCPUs (AMD EPYC, Intel Xeon).", "r²SCAN relaxation of the stack in our DFT code, 10 runs (250 atoms): 409 to 1,880 s each on 16 vCPUs (AMD EPYC, Intel Xeon)."]}